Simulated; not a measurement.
{"film": "amorphous InGaZnO₄", "guest": "Pd", "method": "Plane-wave PAW DFT in our DFT code, at Γ, in fixed periodic cells with one added atom of the guest. Many starts were proposed by a learned potential, and r²SCAN found every structure here, with a cutoff of 330 eV, coarse grids and a held total spin. Energies are single points at those structures, with a free spin and the program's search for lower electronic states, in r²SCAN, r²SCAN+rVV10 and PBEsol at 570 eV, and in HSE06 and DD-PBE0 at 510 eV. (The cutoffs are smooth, and the program's warnings quote their upper ends, 10% higher.) Another method may prefer another site, spin or path than r²SCAN's. DD-PBE0 is PBE0 with 1/ε∞ of exact exchange, here 0.25. A full shell with a wide gap was tested for a magnetic state only in r²SCAN. There is no spin–orbit coupling, and no thermal or zero-point term. A cell's highest filled and lowest empty Kohn–Sham levels are given where they lie at the guest, shifted for its images, which can put them outside the gap.", "cells": "The film is modelled by 6 periodic cells, with no surface, which were chosen from 8 for a low energy and a wide gap. First the learned potential PET-MAD-S 1.6 quenched them from the melt at a median rate of about 60 K/ps, with springs to keep hot anions from pairing. r²SCAN, in an earlier build of our DFT code, then aged each by keeping whichever of over 100 local disturbances lowered it, and r²SCAN+rVV10 relaxed it to zero stress. This record uses 3 of them.", "check_against_measurements": "We found no measured energy of solution or charge level to check these against. Ten ions' bonds in silica, two silicate glasses and As₂Se₃ were a mean of 3.7% from those in X-ray absorption, and mostly too long, which missed our mark of 3%. The measured ions have compensating charges nearby, which these lack, and six are in a glass of another composition.", "known_errors": "Cells scatter by a median 0.14 eV, and in 10 trials another seed's first search moved the stablest energy by a mean of 0.15 eV (each about 6% of a typical one), and at worst by 0.65 eV. In cells four times as large, 9 energies at charge +1 moved by a mean of 0.02 eV (about 1%), 16 at +2 by 0.10 eV (2%), and 10 at higher charges by 0.25 eV (5%), and at worst by 0.53 eV. About a tenth of charged sites have a potential that is centred away from the guest, and can be further off. VASP's r²SCAN, at the same structures, differed from 21 energies of solution by a mean of 0.04 eV (1.5%). A search twice as hard found a site over 0.1 eV lower for 16 of 81 charges, and ended that much higher for 3. Real films have rarer and deeper sites, and other defects, than a few small cells do, and their density may differ.", "film_alone": {"atoms_in_a_cell": {"Ga": 15, "In": 15, "O": 60, "Zn": 15}, "density_g_per_cm3": 6.12, "r²SCAN_permittivity_at_Γ_as_a_median_of_three_cells": {"static": 12.6, "optical": 3.97}, "gap_at_Γ_eV": {"r²SCAN": 1.51, "r²SCAN+rVV10": 1.47, "PBEsol": 0.96, "HSE06": 2.66, "DD-PBE0": 3.38}}, "definitions": "An energy of solution is that of moving one atom from its own crystal (fcc Pd, relaxed in each semilocal method on a dense mesh), or from the vacuum, to the lowest site found in a cell. Any electrons go to or from the middle of that method's gap. A real contact sets another Fermi level, and each eV higher adds the charge × 1 eV, so a negative energy needn't mean that the metal dissolves. A charge is the whole cell's, and needn't be the guest's oxidation state. Its images are corrected by Kumagai and Oba's scheme. Charges from −1 to +2 were tried. A learned potential relaxed over 100 starts in a cell, in its voids and its bonds, and at each charge r²SCAN relaxed the lowest few and some others. In cell 1 r²SCAN also started from low sites found there for Co, Pb and Ca. In cell 2 r²SCAN also started from low sites found there for Pt, Mg and Cu. In cell 3 r²SCAN also started from low sites found there for Ni, Mg and Cd. The guest replaces no atom, so a slow reaction with the film could end lower. A charge has values only if r²SCAN leaves no loose electron, hole or spin in the film in at least half of the cells, though the film's own bonds may take up or give a pair of electrons. A level under 0 or over the gap lies in a band. Two of the film's atoms count as bonded up to 0.33 Å over their covalent radii's sum, unless both are Si, Ge, B or P and they share two or more N, O or C neighbours. A bond is listed as broken or made only if their distance also changes by over 0.5 Å, and a metal's contacts with metals, Si or Ge aren't listed.", "stablest_charge_at_mid-gap": {"r²SCAN": "+2", "r²SCAN+rVV10": "+2", "PBEsol": "+2", "HSE06": "+2", "DD-PBE0": "+2"}, "its_mean_energy_of_solution_eV": {"from_its_crystal": {"r²SCAN": -0.11, "r²SCAN+rVV10": -0.29, "PBEsol": -0.29}, "from_the_free_atom": {"r²SCAN": -4.21, "r²SCAN+rVV10": -4.73, "PBEsol": -4.73, "HSE06": -3.68, "DD-PBE0": -3.75}}, "references'_moments_μB": {"an_atom_of_its_crystal": {"r²SCAN": 0.4, "r²SCAN+rVV10": 0.4, "PBEsol": 0.2}}, "methods_agree_on": {"the_sign_from_its_crystal": true, "the_sign_from_the_free_atom": true}, "by_charge": {"+2": {"mean_from_its_crystal_eV": {"r²SCAN": -0.11, "r²SCAN+rVV10": -0.29, "PBEsol": -0.29}, "mean_from_the_free_atom_eV": {"r²SCAN": -4.21, "r²SCAN+rVV10": -4.73, "PBEsol": -4.73, "HSE06": -3.68, "DD-PBE0": -3.75}, "r²SCAN_lowest_sites": {"cell 1": {"from_its_crystal_eV": 0.07, "charge_correction_in_that_eV": 0.48, "film's_bonds_changed": {"broken": {"Ga–O": 1}, "made": {"Ga–O": 1}}, "neighbours_Å": "O 1.98, O 2.07, O 2.08, O 2.08", "guest's_Bader_charge_e": 0.85, "cell's_moment_μB": 0, "highest_filled_level": {"over_the_film's_valence_edge_eV": -0.08, "share_on_the_guest": 0.59}, "atoms_within_3.6_Å_of_the_guest_xyz": "O -1.05 1.66 0.28; O 1.31 -1.60 -0.08; O 1.17 0.78 1.53; O -1.70 -0.79 -0.92; O 1.73 0.25 -2.00; Ga -0.50 1.52 2.17; Zn 1.99 -0.99 1.74; O -1.37 -1.67 2.07; Ga -2.26 -1.92 0.47; Ga 0.53 -0.77 -2.90; In -2.94 1.02 -0.49; Ga 0.41 -3.14 -0.74; In 3.18 -1.07 -1.27"}, "cell 2": {"from_its_crystal_eV": -0.42, "charge_correction_in_that_eV": 0.44, "film's_bonds_changed": {"broken": {"Ga–O": 4, "In–O": 6, "Zn–O": 6}, "made": {"Ga–O": 4, "In–O": 10, "Zn–O": 5}}, "neighbours_Å": "O 2.00, O 2.03, O 2.09, O 2.10", "guest's_Bader_charge_e": 0.83, "cell's_moment_μB": 0, "highest_filled_level": {"over_the_film's_valence_edge_eV": -0.47, "share_on_the_guest": 0.58}, "atoms_within_3.6_Å_of_the_guest_xyz": "O 1.92 -0.58 0.01; O -0.16 -1.81 0.90; O 0.43 2.02 -0.31; O -2.00 0.49 -0.40; Zn 0.31 2.06 1.68; Zn -2.09 -1.99 0.23; O 1.42 0.46 2.49; O 0.30 0.23 -2.97; Ga 1.65 -2.50 0.27; In 1.79 -0.98 -2.22; Zn 0.37 -1.26 2.73; In -1.42 2.43 -1.26; O -1.55 1.82 2.17; Zn -2.99 0.55 1.29; O 0.82 -2.86 -1.48; Ga 3.03 0.41 1.51; O -2.30 -2.05 -1.72"}, "cell 3": {"from_its_crystal_eV": 0.02, "charge_correction_in_that_eV": 0.38, "film's_bonds_changed": {"broken": {"Ga–O": 1}}, "neighbours_Å": "O 2.03, O 2.04, O 2.11, O 2.21, Zn 2.89", "guest's_Bader_charge_e": 0.85, "cell's_moment_μB": 0, "atoms_within_3.6_Å_of_the_guest_xyz": "O 0.91 1.75 -0.47; O -0.93 -1.67 0.73; O 1.86 -0.72 -0.69; O -1.96 0.42 0.93; Zn -0.85 -1.25 -2.47; O 0.15 1.09 2.72; In -1.10 -0.58 2.78; Ga -2.80 -1.21 0.07; In 0.33 2.78 1.40; O 0.65 -0.09 -3.07; Ga 2.55 -1.72 0.72; Zn 0.91 1.77 -2.48; O 2.23 -0.75 2.24; Ga -0.17 -3.27 0.24; Zn 2.81 1.77 0.10; O -0.37 -3.06 -1.59; Ga 2.16 -1.01 -2.54; O -2.59 -1.62 -1.73"}}}}, "charges_with_no_value": {"−1": "In r²SCAN an electron lies in the film, away from the guest, in most or all of the cells.", "0": "In r²SCAN an electron lies in the film, away from the guest, in most or all of the cells.", "+1": "In r²SCAN an electron lies in the film, away from the guest, in most or all of the cells."}, "run_times": ["the guest's starting places, by geometry alone, 3 runs: 5 to 6 s each on 4 vCPUs (AMD EPYC 9755).", "relaxations with a learned potential, and not DFT, 24 runs (106 atoms): 3 to 29 s each on one shared H100.", "relaxations at each charge, in r²SCAN at the searches' cutoff, in our DFT code, 3 runs (106 atoms): 81 to 110 s each on one H100.", "relaxations at each charge, in r²SCAN at the searches' cutoff, in our DFT code, 3 runs (106 atoms): 317 to 564 s each on 4 vCPUs (AMD EPYC).", "single points in r²SCAN, then r²SCAN+rVV10, then PBEsol, with the search for lower states, in our DFT code, 6 runs (105 to 106 atoms): 70 to 327 s each on 8 vCPUs (AMD EPYC, AMD EPYC 9755, Intel Xeon).", "single points in HSE06, then DD-PBE0, with the search for lower states, in our DFT code, 3 runs (105 atoms): 19 to 26 s each on one H200.", "relaxations of the film with the guest taken out, in r²SCAN at the searches' cutoff, in our DFT code, 4 runs (105 atoms): 56 to 136 s each on 4 vCPUs (AMD EPYC, AMD EPYC 9755).", "single points in r²SCAN, with the search for lower states, in our DFT code, 3 runs (105 atoms): 32 to 59 s each on 8 vCPUs (AMD EPYC, AMD EPYC 9755).", "single points in HSE06, then DD-PBE0, with the search for lower states, in our DFT code, 3 runs (106 atoms): 34 to 43 s each on one H100.", "the free atom in r²SCAN, in our DFT code (1 atoms): 465 s on 8 vCPUs (AMD EPYC).", "the free atom in r²SCAN+rVV10, in our DFT code (1 atoms): 400 s on 8 vCPUs (AMD EPYC).", "the free atom in PBEsol, in our DFT code (1 atoms): 123 s on 8 vCPUs (AMD EPYC).", "the free atom in HSE06, in our DFT code (1 atoms): 120 s on 8 vCPUs (AMD EPYC).", "the free atom in DD-PBE0, in our DFT code (1 atoms): 90 s on 8 vCPUs (AMD EPYC 9755).", "the guest's own crystal, relaxed in r²SCAN, in our DFT code (1 atoms): 10 s on 8 vCPUs (AMD EPYC).", "the guest's own crystal, relaxed in r²SCAN+rVV10, in our DFT code (1 atoms): 13 s on 8 vCPUs (AMD EPYC).", "the guest's own crystal, relaxed in PBEsol, in our DFT code (1 atoms): 11 s on 8 vCPUs (AMD EPYC)."]}